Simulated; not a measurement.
{"formula": "Pd3PtZn4", "space_group": "Pmmm", "property": "relaxed structure and formation energy", "method": {"name": "r²SCAN", "program": "our DFT code", "known_error": "On alloys and other crystals with few anions or none in our tests, it missed measured formation enthalpies by 0.05 eV per atom and volumes by 1.5% on average. Its competing phases and elements may have used any of our builds. Put on one zero, their energies agreed within 0.13 meV per atom in nine of ten, but about one magnetic run in fifty ended in another state."}, "notes": ["A learned potential took the relaxation's first steps, and DFT finished it. No distortion of lower symmetry was looked for, except any that an order of spins or orbitals brings, so the crystal may be unstable against one.", "The values with spin–orbit coupling rest on a further run, with no atom moved. All the others leave it out. In our tests on six compounds, our DFT code and VASP differed by 0.01 eV per atom on average in the coupling's effect on the formation energy.", "The hull is built from a list of measured and predicted phases of these elements, in the same method. Most of those were relaxed by a learned potential and then loosely by DFT, which in a few left the potential's cell as it was.", "In our tests the cohesive energies of 22 transition metals missed by 0.4 eV per atom on average, and a compound carries its elements' errors in proportion.", "The states at the Fermi level are averaged over about 0.1 eV.", "A label such as Pd1 counts that element's sites, in the structure's order.", "The formation energy is relative to fcc Pd (ferromagnetic in r²SCAN, unlike the real metal; the moments lower that metal by about 10 meV per Pd atom), fcc Pt and hcp Zn.", "Our list of phases has no other structure of this formula, so none was compared."], "caution": "Some of these results are doubtful; see the notes after them.", "values": {"formation_energy_eV_per_atom": -0.596, "energy_above_hull_meV_per_atom": 15, "cohesive_energy_eV_per_atom": 3.58, "band_gap_eV": 0.0, "states_at_fermi_level_per_eV_per_atom": 0.28, "unenhanced_sommerfeld_coefficient_mJ_per_K2_per_mol_of_atoms": 0.66, "density_g_per_cm3": 11.52, "volume_Å3_per_atom": 13.98, "magnetic_order": "none", "formation_energy_with_spin_orbit_eV_per_atom": -0.585, "band_gap_with_spin_orbit_eV": 0.0, "states_at_fermi_level_with_spin_orbit_per_eV_per_atom": 0.28, "dimensions_of_bonding": 3, "is_polar": false, "nearest_neighbours_Å": {"Pd–Zn": 2.61, "Pt–Zn": 2.63}, "neighbours": {"Pd1": "8 Zn at 2.63 Å and 6 Pd (2 at 2.90 and 4 at 3.09 Å)", "Pd2": "8 Zn (2 at 2.61, 4 at 2.63 and 2 at 2.65 Å) and 4 Pd (2 at 2.90 and 2 at 3.09 Å)", "Pt": "8 Zn (4 at 2.63 and 4 at 2.64 Å) and 2 Pt at 2.90 Å", "Zn1": "8 Pd (4 at 2.61 and 4 at 2.63 Å) and 2 Zn at 2.90 Å", "Zn2": "4 Pt at 2.63 Å, 4 Pd at 2.65 Å and 6 Zn (2 at 2.90 and 4 at 3.11 Å)", "Zn3": "6 Pd at 2.63 Å, 2 Pt at 2.64 Å and 6 Zn (2 at 2.90, 2 at 3.10 and 2 at 3.11 Å)"}, "shortest_distances_of_other_pairs_Å": {"Pd–Pt": 3.12}, "lowest_mixture_of_other_formulas": [{"formula": "PdZn", "space_group": "P4/mmm", "share_of_atoms": 0.5, "formation_energy_eV_per_atom": -0.596, "structure_is_from": "the Materials Project"}, {"formula": "PdPtZn2", "space_group": "I4/mmm", "share_of_atoms": 0.5, "formation_energy_eV_per_atom": -0.626, "structure_is_from": "our own calculations"}], "energy_above_that_mixture_meV_per_atom": 15}, "structure": {"cell": {"a": 2.902, "b": 4.389, "c": 8.784}, "sites": [["Pd", "1a", 0, 0, 0], ["Pd", "2r", 0, 0.5, 0.2476], ["Pt", "1c", 0, 0, 0.5], ["Zn", "1f", 0.5, 0.5, 0], ["Zn", "1h", 0.5, 0.5, 0.5], ["Zn", "2s", 0.5, 0, 0.2496]], "relaxed_in": "r²SCAN", "before_relaxation": {"source": "a calculated one from the Alexandria database", "space_group": "Pmmm", "cell": {"a": 2.934, "b": 4.436, "c": 8.904}, "sites": [["Pd", "1a", 0, 0, 0], ["Pd", "2r", 0, 0.5, 0.2477], ["Pt", "1c", 0, 0, 0.5], ["Zn", "1f", 0.5, 0.5, 0], ["Zn", "1h", 0.5, 0.5, 0.5], ["Zn", "2s", 0.5, 0, 0.2499]]}}, "notes_on_the_results": {"notes": ["In a separate calculation of its elastic constants at 0 K, a strain lowered the structure's energy, so it came out mechanically unstable. These values are for it undistorted.", "The relaxed crystal is itself among the listed phases, one from Alexandria.", "No lower state came from starting with parallel spins."]}, "run_times": {"relaxation_and_ground_state": ["The learned potential PET-MAD, first guess at the structure, which DFT may not use (8 atoms): 13 s on 4 vCPUs (AMD EPYC).", "Our DFT code, r²SCAN single point, 5 runs (8 atoms): from 9 s (80 k-points, spin-polarised) to 20 s (768 k-points) on 4 vCPUs (AMD EPYC), summing to 66 s.", "Our DFT code, r²SCAN relaxation (8 atoms, 324 k-points, 7 steps): 10 s on 16 vCPUs (AMD EPYC).", "Our DFT code, r²SCAN single point with band energies (8 atoms, 420 k-points, bands at 342 k-points): 9 s on 16 vCPUs (AMD EPYC).", "Our DFT code, r²SCAN single point with density of states (8 atoms, 216 k-points, 1,728-point k-mesh for the density of states): 7 s on 16 vCPUs (AMD EPYC).", "Our DFT code, r²SCAN+SOC single point with density of states (8 atoms, 216 k-points, 1,728-point k-mesh for the density of states): 29 s on 16 vCPUs (AMD EPYC).", "Together these used 20 vCPU-minutes."]}}